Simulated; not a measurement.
{"formula": "BiTi8O7", "space_group": "Cmmm", "property": "magnetic ordering temperature, exchange couplings and magnons", "method": {"name": "r²SCAN linear response, with a classical Monte Carlo", "program": "The DFT code and UppASD 6.0.2"}, "notes": ["These values belong to the calculated collinear order, which may well not be the real one, and another order would have others.", "The spins are turned slightly, with all the electrons free to relax, and the energy is mapped on E = −Σ J e·e over pairs of unit vectors, so a positive J favours parallel spins.", "The model leaves out anisotropy, which can hold a collinear order against a small gain.", "The Curie–Weiss temperature is much rougher than an ordering temperature, and can have the wrong sign where couplings compete.", "A coupling's neighbours are the number of such pairs that an atom of its first site has, on average.", "An element's sites are numbered as they come in the structure.", "The values leave out spin–orbit coupling.", "The remaining notes are on the crystal's structure and ground state.", "Without a U, r²SCAN can turn an insulating oxide or halide with moments into a metal."], "caution": "Some of these results are doubtful; see the notes after them.", "values": {"curie_temperature_K": null, "mean_field_temperature_K": null, "curie_weiss_temperature_K": 59, "model_keeps_the_order": false, "magnon_bandwidth_meV": null, "mean_spins_with_what_they_induce_μB": {"Ti1": 0.5}, "chief_couplings": [{"pair": "Ti1–Ti1", "distance_Å": 2.68, "neighbours": 1, "J_meV": 0.77}, {"pair": "Ti1–Ti1", "distance_Å": 3.02, "neighbours": 2, "J_meV": 2.53}, {"pair": "Ti1–Ti1", "distance_Å": 4.04, "neighbours": 2, "J_meV": 4.09}, {"pair": "Ti1–Ti1", "distance_Å": 5.11, "neighbours": 1, "J_meV": 6.68}, {"pair": "Ti1–Ti1", "distance_Å": 5.94, "neighbours": 2, "J_meV": 1.42}, {"pair": "Ti1–Ti1", "distance_Å": 6.04, "neighbours": 2, "J_meV": -2.63}, {"pair": "Ti1–Ti1", "distance_Å": 7.79, "neighbours": 2, "J_meV": -1.87}, {"pair": "Ti1–Ti1", "distance_Å": 9.04, "neighbours": 4, "J_meV": -0.24}, {"pair": "Ti1–Ti1", "distance_Å": 10.47, "neighbours": 1, "J_meV": 1.39}]}, "structure": {"cell": {"a": 7.791, "b": 16.872, "c": 3.02}, "sites": [["Bi", "2a", 0, 0, 0], ["Ti", "4h", 0.328, 0, 0.5], ["Ti", "4j", 0, 0.2957, 0.5], ["Ti", "8p", 0.1841, 0.1713, 0], ["O", "2b", 0.5, 0, 0], ["O", "4j", 0, 0.1778, 0.5], ["O", "8q", 0.1777, 0.3795, 0.5]], "relaxed_in": "r²SCAN", "starting_structure": "a calculated one from the Materials Project"}, "ground_state": {"method": "r²SCAN", "program": "dft", "energy_above_hull_meV_per_atom": 29, "magnetic_order": "ferromagnetic", "kind_of_order_is_decided_in_this_method": false}, "notes_on_the_results": {"notes": ["An oxide or a halide without a gap is often a false metal, whose couplings can be far from the real crystal's.", "In this calculation it is a metal.", "All of one atom's couplings add up to: Ti1 +15.2 meV. The model fades them out between 12 and 24 Å, and each sum is of the faded ones, though the chief couplings are given whole.", "Cooled in UppASD, the model ends in a spiral or canted state, 4.0 meV per spin below this order. That gain is 34.6% of the cooled state's energy. In that state the Ti1–Ti1 pairs at 4.04 Å that are parallel in this order have a mean cosine of −0.24, and the Ti1–Ti1 pairs at 6.04 Å that are parallel in this order have a mean cosine of −0.88.", "In a classical Monte Carlo (UppASD) the cooled state orders at 54 K, against 89 K in mean field. Since that state isn't the collinear order that was calculated, neither of its temperatures is given as a value. Couplings from small turns may not hold so far from the calculated order, so they suggest only that turning some spins would lower it. In one direction its order has next to no stiffness, since its layers or chains are hardly coupled or since couplings cancel, and a lone layer or chain of such spins never quite orders. So the Monte Carlo's figure is only an estimate: the temperature at which the order spreads across the finite sample that was simulated, or across one of its layers. Whether and where the real crystal orders would depend on its anisotropy and on quantum fluctuations, which are left out.", "The response is on a k-mesh of 486 points, with a smearing of 0.1 eV.", "A metal's distant couplings converge slowly. In our test on 142 metals of up to 16 atoms, by the force theorem, a k-mesh 1.5 times as fine, with the couplings faded out by 36 Å, changed the mean-field temperature by a median 1%. It changed those stiffnesses and magnon speeds that we would give as values by a median 3%, and one in ten by over 14%, and it reversed the order's stability against small turns in 9 of the metals.", "The remaining notes are on the crystal's structure and ground state.", "The magnetic order is undecided, since the lowest states are too close to rank with confidence. DFT often gives a metal weak moments that the real one lacks, so this one's may not be real."]}, "run_times": {"this_property": ["r²SCAN single point (16 atoms, 84 k-points, spin-polarised, light settings): 17 s on 4 vCPUs (AMD EPYC).", "r²SCAN single point with exchange couplings (16 atoms, 486 k-points, spin-polarised): 11 min on 16 vCPUs (Intel Xeon).", "UppASD, classical Heisenberg Monte Carlo temperature scan with the model's ground state (2 spins and 588 couplings per cell, supercells of some thousands of spins): 5.0 min on 2 vCPUs (AMD EPYC).", "Together these used 3.1 vCPU-hours."]}}